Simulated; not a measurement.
{"formula": "SrRhPdGe2", "space_group": "I-4m2", "property": "optical response and colour of a metal", "method": {"name": "r²SCAN", "program": "dft", "known_error": "In our tests on 21 metals, its reflectance near 633 nm missed the measured one by 4 percentage points in the median, but by 19 to 28 in copper, TiN and AuAl₂, and in an earlier test by 38 in VN."}, "notes": ["The spectrum is that of independent particles, without local fields or spin–orbit coupling. The free electrons' damping isn't calculated, but taken as 0.1 eV. The transitions between bands are smeared by 0.1 eV, and their lifetimes, which would smooth peaks and dips, are left out.", "A reflectance is a flat surface's at normal incidence, and the colour is that of its mirror reflection in daylight. They and ε are means over polarisations. The film is free-standing and has that mean ε, and the sunlight is AM1.5G. The sphere is far smaller than the wavelength, and a value for a range is a mean over photon energy. The dip is the lowest clear local minimum from 390 to 750 nm, and its place is only rough.", "The lowest plasmon is taken as the first energy at which ε₁ rises through zero with an ε₂ under 2, or under 5 if that zero is sharp. The strongest peak of energy loss can lie far higher. Over 8 eV ε₁ often grazes zero, so the plasmon can be many eV wide, and another zero could have counted. Its energy hasn't been tested against measurement."], "structure": {"cell": {"a": 4.284, "c": 10.584}, "sites": [["Sr", "2a", 0, 0, 0], ["Rh", "2c", 0, 0.5, 0.25], ["Pd", "2d", 0, 0.5, 0.75], ["Ge", "4e", 0, 0, 0.3697]], "relaxed_in": "r²SCAN", "starting_structure": "a calculated one from the Open Quantum Materials Database"}, "values": {"unscreened_plasma_energy_of_free_electrons_eV": 4.42, "least_unscreened_plasma_energy_over_polarisations_eV": 4.2, "polarisation_of_plasmon_and_onset": "none, as they are those of the mean ε", "lowest_plasmon_eV": 14.06, "interband_onset_eV": null, "reflectance_percent": {"450 nm": 39, "550 nm": 41, "633 nm": 50, "650 nm": 51}, "permittivity_at_633_nm": {"ε1": -2.8, "ε2": 11}, "dip_in_reflectance": {"wavelength_nm": 490, "reflectance_percent": 36}, "interband_ε2": {"0.5 eV": 74, "0.75 eV": 32, "1 eV": 20, "1.25 eV": 13, "1.5 eV": 12, "2 eV": 10, "3 eV": 11, "5 eV": 5.7}, "plasmonic_quality_−ε1/ε2_at_633_nm": 0.26, "colour_CIELAB": {"L*": 71, "a*": 8, "b*": 4, "C*": 9}, "sunlight_absorbed_by_an_opaque_piece_percent": 44, "daylight_through_a_10_nm_film_percent": 43, "width_of_hyperbolic_range_eV": 0.0, "absorption_of_a_small_sphere_in_water_um2_per_um3": {"400 to 700 nm": 22, "700 to 1350 nm": 8.7}, "mean_interband_ε2_from_800_to_2500_nm": 25}, "ground_state": {"method": "r²SCAN", "program": "dft", "energy_above_hull_meV_per_atom": 43, "magnetic_order": "none"}, "notes_on_the_results": {"notes": ["The free electrons' plasma energy is 4.42 eV (4.5 across c and 4.2 along c). The mean ε₁ first rises through zero at 2.27 eV, but with an ε₂ of 8.7 that is too damped to count as a plasmon. The lowest zero that is sharp, or has little loss, is the plasmon at 14.06 eV.", "Up to 8 eV, the mean ε₂ of the transitions between bands has local peaks of 12 at 2.9 eV and 6.0 at 6.1 eV. It is already over 1 at 0.3 eV, the lowest energy that is looked at, so no onset is given. A clear window, in which it stays under 1 just above the plasmon, is looked for only where the plasmon lies under 5 eV.", "At 633 nm, depending on the polarisation, it reflects 51% across c and 48% along c, a contrast of 3 points.", "Between 0.5 and 5 eV, a small sphere of it in water absorbs with its most prominent peak at 4.08 eV, where its cross-section for each volume is 69 μm² per μm³ and ε is −1.7 + 5.3i for the polarisation that absorbs most. The sphere's plasmon needs ε₁ near −3.5 and a small ε₂.", "From 7.03 eV to 8 eV, the highest that is looked at, ε₁ is negative for one polarisation and positive for another, and that is the widest of several such stretches. But to count as hyperbolic it has to be larger in size than ε₂ in both, and no such range is 0.05 eV wide. Within that stretch it comes nearest at 7.85 eV, where ε is 0.58 + 4.8i across c and −0.60 + 5.0i along c."]}, "run_times": {"this_property": ["r²SCAN single point with independent-particle optics (5 atoms, 576 k-points, 82 bands, k·p interpolation between the k-points): 46 s on 4 vCPUs (AMD EPYC)."]}}